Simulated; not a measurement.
{"series": "Ti(CH2)* → Ti* + CH2*, on the clean faces of conductors", "what_changes": "the face", "about": "These values are gathered from the members' own records, and the series may have further members that aren't given here. A pair of members is compared in the methods that have both. The methods disagree on it if two put it in opposite orders, each by more than any stated margin, and it's otherwise too close to tell if one is within that margin. Signs are counted likewise. A percentage is null where the mean size is within the margin. Agreement between methods doesn't show that they're right.", "quantities": [{"quantity": "the reaction's energy, in eV", "methods_and_checks": ["Plane-wave PAW DFT. rev-vdW-DF2 made the structures and vibrations, from starts that learned potentials proposed, and r²SCAN+rVV10, optB88-vdW and RPBE are single points on those structures. optB88-vdW is close kin to rev-vdW-DF2, so their agreement shows little, and RPBE has no dispersion, so it binds large fragments too weakly. A star marks what is adsorbed. Each fragment is alone in its cell on a clean face, where a film that grows is crowded and rough. Energies are electronic, with no zero-point energy unless they say so. Against 9 binding energies of H, O and small molecules on Ru, Rh and Ir, derived from measurements, the mean absolute error was 0.33 eV (29% of the mean size) in rev-vdW-DF2, 0.49 (43%) in r²SCAN+rVV10, 0.33 (29%) in optB88-vdW and 0.29 (25%) in RPBE. In rev-vdW-DF2, all of them were too strong. RPBE's error is mostly that of NH₃ and two alkanes, which it binds too weakly or not at all. In rev-vdW-DF2, 7 differences between them of over 0.2 eV (0.61 on average) were 25% off, and 100% had the right sign. So rev-vdW-DF2 missed our pass mark (0.2 eV and 25%, with differences under 50% off and 85% right in sign). Trends between faces are barely tested. No measured case had a halogen, a precursor or a large ligand, or was on Mo or a compound. In all 26 whole reactions that were checked against tabulated enthalpies (of metal halides, carbonyls and RuO₄), all four methods put the way from the gaseous precursor to the film too far uphill, by a mean 1.6 to 1.9 eV a molecule (47% to 57% of the mean size). Their spread doesn't show this error, and how it's shared among the steps is unknown."], "members": [{"member": "Al₃Ti(110)", "note": "Ti(CH2)* had the program's warning on its electronic state: unconfirmed state.", "rev-vdW-DF2": 0.6, "r²SCAN+rVV10": 0.57, "optB88-vdW": 0.56, "RPBE": 0.61}, {"member": "C49-TiSi₂(021)", "rev-vdW-DF2": -0.02, "r²SCAN+rVV10": -0.02, "optB88-vdW": -0.06, "RPBE": -0.14}, {"member": "C54-TiSi₂(111)", "rev-vdW-DF2": 0.24, "r²SCAN+rVV10": 0.22, "optB88-vdW": 0.25, "RPBE": 0.22}, {"member": "C54-TiSi₂(131)", "rev-vdW-DF2": -0.07, "r²SCAN+rVV10": -0.05, "optB88-vdW": -0.08, "RPBE": -0.06}, {"member": "TiN(100)", "rev-vdW-DF2": 1.59, "r²SCAN+rVV10": 1.87, "optB88-vdW": 1.68, "RPBE": 1.86}, {"member": "TiSi(210)", "rev-vdW-DF2": 0.35, "r²SCAN+rVV10": 0.28, "optB88-vdW": 0.34, "RPBE": 0.32}, {"member": "Ti₅Si₃(0001)", "note": "Ti(CH2)* has no spin in r²SCAN+rVV10, which would make the slab a stronger magnet. Its energy includes rev-vdW-DF2's change with spin less the clean slab's, of -0.02 eV. Ti(CH2)* had the program's warning on its electronic state: changed order, unconfirmed state. Ti* has no spin in r²SCAN+rVV10, which would make the slab a stronger magnet. Its energy includes rev-vdW-DF2's change with spin less the clean slab's, of -0.09 eV. CH2* has no spin in r²SCAN+rVV10, which would make the slab a stronger magnet. Its energy includes rev-vdW-DF2's change with spin less the clean slab's, of -0.01 eV. CH2* had the program's warning on its electronic state: unconfirmed state.", "rev-vdW-DF2": -0.28, "r²SCAN+rVV10": -0.24, "optB88-vdW": -0.28, "RPBE": -0.2}, {"member": "γ-TiAl(110)", "note": "Ti* has a moment, but r²SCAN+rVV10 would make the whole slab a magnet. So that method ran without spin, and its energy includes rev-vdW-DF2's change with spin, of -0.03 eV.", "rev-vdW-DF2": 0.33, "r²SCAN+rVV10": 0.37, "optB88-vdW": 0.34, "RPBE": 0.38}], "agreement": {"margin": 0.05, "all methods but RPBE": {"on_each_member's_sign": {"agree": 6, "disagree": 0, "too_close_to_tell": 2}, "on_each_pair's_order": {"agree": 26, "disagree": 0, "too_close_to_tell": 2}}, "all methods": {"on_each_member's_sign": {"agree": 6, "disagree": 0, "too_close_to_tell": 2}, "on_each_pair's_order": {"agree": 26, "disagree": 0, "too_close_to_tell": 2}}, "r²SCAN+rVV10 against rev-vdW-DF2": {"on_each_member's_sign": {"agree": 6, "disagree": 0, "too_close_to_tell": 2}, "on_each_pair's_order": {"agree": 26, "disagree": 0, "too_close_to_tell": 2}, "mean_difference": 0.0325, "mean_absolute_difference_as_percent_of_the_mean_size": 14.4, "mean_absolute_difference_in_changes_between_members_as_percent_of_their_mean_size": 17.0}, "optB88-vdW against rev-vdW-DF2": {"on_each_member's_sign": {"agree": 7, "disagree": 0, "too_close_to_tell": 1}, "on_each_pair's_order": {"agree": 26, "disagree": 0, "too_close_to_tell": 2}, "mean_difference": 0.00125, "mean_absolute_difference_as_percent_of_the_mean_size": 6.0, "mean_absolute_difference_in_changes_between_members_as_percent_of_their_mean_size": 7.0}, "RPBE against rev-vdW-DF2": {"on_each_member's_sign": {"agree": 7, "disagree": 0, "too_close_to_tell": 1}, "on_each_pair's_order": {"agree": 26, "disagree": 0, "too_close_to_tell": 2}, "mean_difference": 0.0313, "mean_absolute_difference_as_percent_of_the_mean_size": 17.0, "mean_absolute_difference_in_changes_between_members_as_percent_of_their_mean_size": 19.8}}}, {"quantity": "the barrier, as the rise from the reactants to the highest of them, the top and the products, in eV", "methods_and_checks": ["Plane-wave PAW DFT. rev-vdW-DF2 made the structures and vibrations, from starts that learned potentials proposed, and r²SCAN+rVV10, optB88-vdW and RPBE are single points on those structures. optB88-vdW is close kin to rev-vdW-DF2, so their agreement shows little, and RPBE has no dispersion, so it binds large fragments too weakly. A star marks what is adsorbed. Each fragment is alone in its cell on a clean face, where a film that grows is crowded and rough. Energies are electronic, with no zero-point energy unless they say so. Against 15 barriers of small molecules on Ru, Rh, Ir and NiAl, derived from measurements (three are those of functionals that match molecular beams, one of them RPBE), the mean absolute error was 0.41 eV (46% of the mean size) in rev-vdW-DF2, 0.50 (55%) in r²SCAN+rVV10, 0.35 (39%) in optB88-vdW and 0.16 (18%) in RPBE. On average rev-vdW-DF2 put the 7 from the gas 0.56 eV (77%) too low, the 5 splittings on the surface 0.29 eV (31%) too low and the 3 recombinations 0.28 eV (22%) too high. In rev-vdW-DF2, 29 differences between them of over 0.2 eV (0.87 on average) were 58% off, and 86% had the right sign. So rev-vdW-DF2 missed our pass mark (0.2 eV and 25%, with differences under 50% off and 85% right in sign). RPBE met it. Trends between faces are barely tested. No measured case had a halogen, a precursor or a large ligand, or was on Mo or a silicide. In all 26 whole reactions that were checked against tabulated enthalpies (of metal halides, carbonyls and RuO₄), all four methods put the way from the gaseous precursor to the film too far uphill, by a mean 1.6 to 1.9 eV a molecule (47% to 57% of the mean size). Their spread doesn't show this error, and how it's shared among the steps is unknown."], "members": [{"member": "Al₃Ti(110)", "note": "Ti(CH2)* had the program's warning on its electronic state: unconfirmed state. The top had the program's warning on its electronic state: unconfirmed state.", "rev-vdW-DF2": 0.74, "r²SCAN+rVV10": 0.72, "optB88-vdW": 0.69, "RPBE": 0.73}, {"member": "C49-TiSi₂(021)", "note": "The Ti–C distance is already 2.70 Å in the minimum before this saddle, which is past what counts as a bond. On a rigid slab the saddle has no imaginary mode, so its lowest one is left out of the rates.", "r²SCAN+rVV10": 0.39, "optB88-vdW": 0.27, "RPBE": 0.23}, {"member": "C54-TiSi₂(111)", "note": "On a rigid slab the saddle has no imaginary mode, so its lowest one is left out of the rates.", "rev-vdW-DF2": 0.82, "r²SCAN+rVV10": 0.85, "optB88-vdW": 0.78, "RPBE": 0.81}, {"member": "C54-TiSi₂(131)", "rev-vdW-DF2": 0.41, "r²SCAN+rVV10": 0.62, "optB88-vdW": 0.38, "RPBE": 0.43}, {"member": "TiN(100)", "rev-vdW-DF2": 1.81, "r²SCAN+rVV10": 2.06, "optB88-vdW": 1.88, "RPBE": 2.05}, {"member": "TiSi(210)", "rev-vdW-DF2": 0.59, "r²SCAN+rVV10": 0.51, "optB88-vdW": 0.56, "RPBE": 0.53}, {"member": "Ti₅Si₃(0001)", "note": "Ti(CH2)* has no spin in r²SCAN+rVV10, which would make the slab a stronger magnet. Its energy includes rev-vdW-DF2's change with spin less the clean slab's, of -0.02 eV. Ti(CH2)* had the program's warning on its electronic state: changed order, unconfirmed state. Ti* has no spin in r²SCAN+rVV10, which would make the slab a stronger magnet. Its energy includes rev-vdW-DF2's change with spin less the clean slab's, of -0.09 eV. CH2* has no spin in r²SCAN+rVV10, which would make the slab a stronger magnet. Its energy includes rev-vdW-DF2's change with spin less the clean slab's, of -0.01 eV. CH2* had the program's warning on its electronic state: unconfirmed state. On a rigid slab the saddle has no imaginary mode, so its lowest one is left out of the rates. The top has no spin in r²SCAN+rVV10, which would make the slab a stronger magnet. Its energy includes rev-vdW-DF2's change with spin less the clean slab's, of -0.04 eV. The top had the program's warning on its electronic state: unconfirmed state.", "rev-vdW-DF2": 0.04, "r²SCAN+rVV10": 0.06, "optB88-vdW": 0.03, "RPBE": 0.05}, {"member": "γ-TiAl(110)", "note": "Ti* has a moment, but r²SCAN+rVV10 would make the whole slab a magnet. So that method ran without spin, and its energy includes rev-vdW-DF2's change with spin, of -0.03 eV. On a rigid slab the saddle has no imaginary mode, so its lowest one is left out of the rates. The top has a moment, but r²SCAN+rVV10 would make the whole slab a magnet. So that method ran without spin, and its energy includes rev-vdW-DF2's change with spin, of -0.03 eV. ", "rev-vdW-DF2": 0.97, "r²SCAN+rVV10": 1.04, "optB88-vdW": 0.91, "RPBE": 0.92}]}]}